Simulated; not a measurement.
{"material": "In₀.₂₅Al₀.₄₃₇₅Ga₀.₃₁₂₅N/In₀.₃₁₂₅Al₀.₆₈₇₅N on ZnO(10−10)", "family": "junctions of wurtzite nitrides and oxides", "design": {"substrate": "ZnO", "face": "10-10", "first": "In0.25Al0.4375Ga0.3125N", "second": "In0.3125Al0.6875N"}, "junction": "In₀.₂₅Al₀.₄₃₇₅Ga₀.₃₁₂₅N/In₀.₃₁₂₅Al₀.₆₈₇₅N on ZnO(10−10)", "substrate": "ZnO", "face": "10-10", "method": "VASP 6.6.1, with our DFT code for larger cells. Each layer is strained to the substrate's lattice and relaxed in r²SCAN+rVV10. Its band edges are HSE06's, plus the shift that spin–orbit coupling gives the valence edge in r²SCAN. A superlattice of the two, relaxed in r²SCAN, lines them up. An alloy's conduction edge is the centre of its lowest unfolded valley. For both layers, our DFT code then relaxed the small cell and several random ones of 256 atoms in r²SCAN+rVV10, under the same strain, and calculated their levels in HSE06. The random cells' mean edges take the place of the small cell's. They are lined up with that cell by the mean potential at their atoms. The two programs' energies are matched at the small cell's highest filled and lowest empty levels, and our DFT code's unfolded weights are scaled to match VASP's in the small cell. The superlattice, the spin–orbit shift and the structures that are shown are the small cell's.", "check_against_measurements": {"summary": "Against ten measured wurtzite junctions, all with GaN or ZnO as one side, changes in the barrier for holes were worse than predicting none. That comes from ScAlN on GaN, which missed a second-hand value (Jin et al., 2020, as quoted by Lonergan et al., 2026) by 0.79 eV. Our DFT code gives the same barrier within 0.01, and the cause is unchecked. Scandium was left out of these rules after that was seen. The other nine missed by 0.07 on average, where their measured barriers average only 0.11 and none is over 0.25, so they miss the bar too. Of four barriers for electrons, two came out at about half the measured value, and one at over twice it. Larger barriers are unchecked, and the gaps weren't scored.", "properties": {"barrier for electrons": {"bar": "missed, with only four measured junctions against the six needed, which were 0.18 eV off on barriers that average 0.33", "least_change_taken_as_resolved": "0.35 eV"}, "barrier for holes": {"bar": "missed, with an error in a change of 0.25 eV, or 0.09 without one junction with scandium, where predicting no change has 0.17 and the bar is half of that", "least_change_taken_as_resolved": "0.35 eV"}}, "failed": {"barrier for holes, counting one junction with scandium, which was then left out of the family": "an error in a change of 0.25 eV, against a bar of 0.09 and 0.17 for predicting no change"}}, "limits": "The atoms are at rest and the interfaces abrupt. Each layer is taken as coherent and uniform, whether or not it could be grown so. This method's gaps are mostly too small, by up to about 0.3 eV in cubic III–V compounds, 0.5 in cubic II–VI ones and 0.9 in ZnO, so it can close a narrow gap that is really open. In both layers, the small cell lines indium up in a chain, which tends to lift and split its top valence levels. That is why the edges are from larger cells. The splitting and the structures that are shown, the superlattice's too, have the chain, and aren't the random alloy's. The random cells' standard errors are only from the scatter between them, and their edges aren't known to have converged with their size. In both layers, the highest level of some random cells is a tail state with little of Γ's weight, and their band itself lies lower. The check against measurements was made without the larger cells, so it doesn't test that step.", "definition": "A barrier is the step in energy that a carrier meets in passing from the first layer into the second, as the mean of the superlattice's two interfaces. For electrons it is the second layer's conduction edge less the first's, and for holes the first layer's valence edge less the second's.", "barriers_eV": {"HSE06": {"electrons": 0.068, "holes": 0.059}, "HSE06 with spin–orbit coupling": {"electrons": 0.068, "holes": 0.06}}, "alignment_as_calculated": "of type I, with both carriers in the first layer, though its smaller barrier is near enough to zero for the method's error to change the type", "first_layer": {"material": "In0.25Al0.4375Ga0.3125N", "cell": "one special quasirandom structure of 32 atoms, and 12 random cells of 256 for its edges", "unstrained_a_by_Vegards_law_A": 3.237, "mean_strain_in_plane_percent": -0.22, "strain_along_growth_axis_percent": 0.17, "mean_tensile_stress_in_plane_GPa": -1.4, "mean_bond_lengths_A": {"Al–N": 1.913, "Ga–N": 1.962, "In–N": 2.105}, "band_gap_eV": {"HSE06": 3.047, "HSE06 with spin–orbit coupling": 3.047}, "standard_errors_of_the_random_cells_mean_eV": {"valence_edge": 0.023, "conduction_edge": 0.006, "gap": 0.028}, "small_cells_HSE06_valleys_above_its_own_conduction_edge_eV": {"Γ": [0.0], "U": [2.2, 2.14, 2.16], "K": [2.92], "M": [3.04, 2.99, 2.98]}, "small_cells_r2SCAN_splitting_of_top_two_valence_bands_by_strain_and_its_low_symmetry_eV": 0.099, "small_cells_own_highest_level_above_the_valence_edge_eV": 0.152, "structure_before_relaxing": {"cell_A": [[10.428, 0.0, 0.0], [0.0, 6.456, 0.0], [0.0, -3.228, 5.614]], "symbols": ["In", "N", "Ga", "N", "Ga", "N", "Al", "N", "Al", "N", "Al", "N", "Al", "N", "Al", "N", "Ga", "N", "Al", "N", "In", "N", "Al", "N", "Ga", "N", "In", "N", "In", "N", "Ga", "N"], "positions_A": [[1.304, 0.0, 1.871], [3.259, 0.0, 1.871], [3.91, 1.614, 0.936], [0.652, 1.614, 0.936], [1.304, -1.614, 4.678], [3.259, -1.614, 4.678], [3.91, 0.0, 3.743], [0.652, 0.0, 3.743], [1.304, 3.228, 1.871], [3.259, 3.228, 1.871], [3.91, 4.842, 0.936], [0.652, 4.842, 0.936], [1.304, 1.614, 4.678], [3.259, 1.614, 4.678], [3.91, 3.228, 3.743], [0.652, 3.228, 3.743], [6.518, 0.0, 1.871], [8.473, 0.0, 1.871], [9.124, 1.614, 0.936], [5.866, 1.614, 0.936], [6.518, -1.614, 4.678], [8.473, -1.614, 4.678], [9.124, 0.0, 3.743], [5.866, 0.0, 3.743], [6.518, 3.228, 1.871], [8.473, 3.228, 1.871], [9.124, 4.842, 0.936], [5.866, 4.842, 0.936], [6.518, 1.614, 4.678], [8.473, 1.614, 4.678], [9.124, 3.228, 3.743], [5.866, 3.228, 3.743]]}, "structure_after_relaxing": {"cell_A": [[10.428, 0.0, 0.0], [0.0, 6.456, 0.0], [0.0, -3.228, 5.616]], "symbols": ["In", "N", "Ga", "N", "Ga", "N", "Al", "N", "Al", "N", "Al", "N", "Al", "N", "Al", "N", "Ga", "N", "Al", "N", "In", "N", "Al", "N", "Ga", "N", "In", "N", "In", "N", "Ga", "N"], "positions_A": [[1.319, 0.032, 1.872], [3.422, -0.037, 1.882], [3.898, 1.621, 0.938], [0.581, 1.764, 0.917], [1.281, -1.587, 4.698], [3.261, -1.61, 4.651], [3.864, -0.008, 3.736], [0.626, 0.05, 3.865], [1.341, 3.224, 1.854], [3.233, 3.245, 1.876], [3.877, 4.82, 0.944], [0.827, 4.716, 0.855], [1.353, 1.599, 4.676], [3.275, 1.602, 4.676], [3.796, 3.226, 3.722], [0.768, 3.192, 3.71], [6.46, 0.007, 1.899], [8.48, 0.126, 1.961], [9.115, 1.634, 0.962], [5.833, 1.613, 1.025], [6.538, -1.632, 4.661], [8.681, -1.588, 4.696], [9.171, 0.016, 3.749], [5.713, -0.018, 3.646], [6.45, 3.214, 1.899], [8.415, 3.1, 1.933], [9.133, 4.826, 0.954], [5.792, 4.832, 1.042], [6.466, 1.626, 4.66], [8.582, 1.592, 4.547], [9.217, 3.212, 3.722], [5.655, 3.24, 3.627]]}}, "second_layer": {"material": "In0.3125Al0.6875N", "cell": "one special quasirandom structure of 32 atoms, and 12 random cells of 256 for its edges", "unstrained_a_by_Vegards_law_A": 3.24, "mean_strain_in_plane_percent": -0.07, "strain_along_growth_axis_percent": -0.04, "mean_tensile_stress_in_plane_GPa": -1.1, "mean_bond_lengths_A": {"Al–N": 1.917, "In–N": 2.109}, "band_gap_eV": {"HSE06": 3.174, "HSE06 with spin–orbit coupling": 3.175}, "standard_errors_of_the_random_cells_mean_eV": {"valence_edge": 0.019, "conduction_edge": 0.008, "gap": 0.021}, "small_cells_HSE06_valleys_above_its_own_conduction_edge_eV": {"Γ": [0.0], "U": [2.06, 2.06, 2.06], "K": [2.71], "M": [2.9, 2.89, 2.91]}, "small_cells_r2SCAN_splitting_of_top_two_valence_bands_by_strain_and_its_low_symmetry_eV": 0.039, "small_cells_own_highest_level_above_the_valence_edge_eV": 0.198, "structure_before_relaxing": {"cell_A": [[10.428, 0.0, 0.0], [0.0, 6.456, 0.0], [0.0, -3.228, 5.614]], "symbols": ["In", "N", "Al", "N", "In", "N", "Al", "N", "Al", "N", "In", "N", "In", "N", "Al", "N", "In", "N", "Al", "N", "Al", "N", "Al", "N", "Al", "N", "Al", "N", "Al", "N", "Al", "N"], "positions_A": [[1.304, 0.0, 1.871], [3.259, 0.0, 1.871], [3.91, 1.614, 0.936], [0.652, 1.614, 0.936], [1.304, -1.614, 4.679], [3.259, -1.614, 4.679], [3.91, 0.0, 3.743], [0.652, 0.0, 3.743], [1.304, 3.228, 1.871], [3.259, 3.228, 1.871], [3.91, 4.842, 0.936], [0.652, 4.842, 0.936], [1.304, 1.614, 4.679], [3.259, 1.614, 4.679], [3.91, 3.228, 3.743], [0.652, 3.228, 3.743], [6.518, 0.0, 1.871], [8.473, 0.0, 1.871], [9.124, 1.614, 0.936], [5.866, 1.614, 0.936], [6.518, -1.614, 4.679], [8.473, -1.614, 4.679], [9.124, 0.0, 3.743], [5.866, 0.0, 3.743], [6.518, 3.228, 1.871], [8.473, 3.228, 1.871], [9.124, 4.842, 0.936], [5.866, 4.842, 0.936], [6.518, 1.614, 4.679], [8.473, 1.614, 4.679], [9.124, 3.228, 3.743], [5.866, 3.228, 3.743]]}, "structure_after_relaxing": {"cell_A": [[10.428, 0.0, 0.0], [0.0, 6.456, 0.0], [0.0, -3.228, 5.61]], "symbols": ["In", "N", "Al", "N", "In", "N", "Al", "N", "Al", "N", "In", "N", "In", "N", "Al", "N", "In", "N", "Al", "N", "Al", "N", "Al", "N", "Al", "N", "Al", "N", "Al", "N", "Al", "N"], "positions_A": [[1.262, 0.012, 1.885], [3.443, 0.129, 1.958], [3.946, 1.652, 0.954], [0.518, 1.749, 0.986], [1.328, -1.639, 4.671], [3.487, -1.623, 4.671], [4.015, 0.013, 3.76], [0.43, -0.025, 3.771], [1.211, 3.206, 1.887], [3.159, 3.09, 1.967], [3.944, 4.79, 0.947], [0.542, 4.698, 1.005], [1.265, 1.63, 4.653], [3.403, 1.62, 4.52], [3.988, 3.213, 3.712], [0.462, 3.242, 3.585], [6.537, 0.044, 1.866], [8.663, -0.001, 1.855], [9.076, 1.638, 0.928], [5.833, 1.778, 0.868], [6.49, -1.597, 4.688], [8.415, -1.626, 4.686], [9.027, -0.013, 3.755], [5.895, 0.014, 3.887], [6.556, 3.225, 1.86], [8.44, 3.209, 1.869], [9.068, 4.803, 0.934], [6.059, 4.719, 0.857], [6.556, 1.615, 4.665], [8.466, 1.619, 4.667], [9.011, 3.231, 3.719], [5.922, 3.232, 3.718]]}}, "superlattice_before_relaxing": {"cell_A": [[10.428, 0.0, 0.0], [0.0, 6.456, 0.0], [0.0, 0.0, 22.452]], "symbols": ["In", "N", "Ga", "N", "Ga", "N", "Al", "N", "Al", "N", "Al", "N", "Al", "N", "Al", "N", "Ga", "N", "Al", "N", "In", "N", "Al", "N", "Ga", "N", "In", "N", "In", "N", "Ga", "N", "In", "N", "Ga", "N", "Ga", "N", "Al", "N", "Al", "N", "Al", "N", "Al", "N", "Al", "N", "Ga", "N", "Al", "N", "In", "N", "Al", "N", "Ga", "N", "In", "N", "In", "N", "Ga", "N", "In", "N", "Al", "N", "In", "N", "Al", "N", "Al", "N", "In", "N", "In", "N", "Al", "N", "In", "N", "Al", "N", "Al", "N", "Al", "N", "Al", "N", "Al", "N", "Al", "N", "Al", "N", "In", "N", "Al", "N", "In", "N", "Al", "N", "Al", "N", "In", "N", "In", "N", "Al", "N", "In", "N", "Al", "N", "Al", "N", "Al", "N", "Al", "N", "Al", "N", "Al", "N", "Al", "N"], "positions_A": [[1.319, 0.032, 1.872], [3.422, 6.419, 1.882], [3.898, 1.621, 0.938], [0.581, 1.764, 0.917], [1.281, 4.869, 4.698], [3.261, 4.846, 4.651], [3.864, 6.448, 3.736], [0.626, 0.05, 3.865], [1.341, 3.224, 1.854], [3.233, 3.245, 1.876], [3.877, 4.82, 0.944], [0.827, 4.716, 0.855], [1.353, 1.599, 4.676], [3.275, 1.602, 4.676], [3.796, 3.226, 3.722], [0.768, 3.192, 3.71], [6.46, 0.007, 1.899], [8.48, 0.126, 1.961], [9.115, 1.634, 0.962], [5.833, 1.613, 1.025], [6.538, 4.824, 4.661], [8.681, 4.868, 4.696], [9.171, 0.016, 3.749], [5.713, 6.438, 3.646], [6.45, 3.214, 1.899], [8.415, 3.1, 1.933], [9.133, 4.826, 0.954], [5.792, 4.832, 1.042], [6.466, 1.626, 4.66], [8.582, 1.592, 4.547], [9.217, 3.212, 3.722], [5.655, 3.24, 3.627], [1.319, 3.26, 7.488], [3.422, 3.191, 7.498], [3.898, 4.849, 6.554], [0.581, 4.992, 6.533], [1.281, 1.641, 10.314], [3.261, 1.618, 10.267], [3.864, 3.22, 9.352], [0.626, 3.278, 9.481], [1.341, 6.452, 7.47], [3.233, 0.017, 7.492], [3.877, 1.592, 6.56], [0.827, 1.488, 6.471], [1.353, 4.827, 10.292], [3.275, 4.83, 10.292], [3.796, 6.454, 9.338], [0.768, 6.42, 9.326], [6.46, 3.235, 7.515], [8.48, 3.354, 7.577], [9.115, 4.862, 6.578], [5.833, 4.841, 6.641], [6.538, 1.596, 10.277], [8.681, 1.64, 10.312], [9.171, 3.244, 9.365], [5.713, 3.21, 9.262], [6.45, 6.442, 7.515], [8.415, 6.328, 7.549], [9.133, 1.598, 6.57], [5.792, 1.604, 6.658], [6.466, 4.854, 10.276], [8.582, 4.82, 10.163], [9.217, 6.44, 9.338], [5.655, 0.012, 9.243], [1.262, 0.012, 13.117], [3.443, 0.129, 13.19], [3.946, 1.652, 12.186], [0.518, 1.749, 12.218], [1.328, 4.817, 15.903], [3.487, 4.833, 15.903], [4.015, 0.013, 14.992], [0.43, 6.431, 15.002], [1.211, 3.206, 13.119], [3.159, 3.09, 13.199], [3.944, 4.79, 12.179], [0.542, 4.698, 12.237], [1.265, 1.63, 15.885], [3.403, 1.62, 15.752], [3.988, 3.213, 14.944], [0.462, 3.242, 14.817], [6.537, 0.044, 13.098], [8.663, 6.455, 13.087], [9.076, 1.638, 12.16], [5.833, 1.778, 12.1], [6.49, 4.859, 15.92], [8.415, 4.83, 15.918], [9.027, 6.443, 14.987], [5.895, 0.014, 15.119], [6.556, 3.225, 13.092], [8.44, 3.209, 13.101], [9.068, 4.803, 12.166], [6.059, 4.719, 12.089], [6.556, 1.615, 15.897], [8.466, 1.619, 15.899], [9.011, 3.231, 14.951], [5.922, 3.232, 14.95], [1.262, 3.24, 18.727], [3.443, 3.357, 18.8], [3.946, 4.88, 17.796], [0.518, 4.977, 17.828], [1.328, 1.589, 21.513], [3.487, 1.605, 21.513], [4.015, 3.241, 20.602], [0.43, 3.203, 20.612], [1.211, 6.434, 18.729], [3.159, 6.318, 18.809], [3.944, 1.562, 17.789], [0.542, 1.47, 17.847], [1.265, 4.858, 21.495], [3.403, 4.848, 21.362], [3.988, 6.441, 20.554], [0.462, 0.014, 20.427], [6.537, 3.272, 18.708], [8.663, 3.227, 18.697], [9.076, 4.866, 17.769], [5.833, 5.006, 17.71], [6.49, 1.631, 21.53], [8.415, 1.602, 21.528], [9.027, 3.215, 20.597], [5.895, 3.242, 20.729], [6.556, 6.453, 18.702], [8.44, 6.437, 18.711], [9.068, 1.575, 17.776], [6.059, 1.491, 17.699], [6.556, 4.843, 21.507], [8.466, 4.847, 21.508], [9.011, 0.003, 20.561], [5.922, 0.004, 20.559]]}, "superlattice_after_relaxing": {"cell_A": [[10.428, 0.0, 0.0], [0.0, 6.456, 0.0], [0.0, 0.0, 22.452]], "symbols": ["In", "N", "Ga", "N", "Ga", "N", "Al", "N", "Al", "N", "Al", "N", "Al", "N", "Al", "N", "Ga", "N", "Al", "N", "In", "N", "Al", "N", "Ga", "N", "In", "N", "In", "N", "Ga", "N", "In", "N", "Ga", "N", "Ga", "N", "Al", "N", "Al", "N", "Al", "N", "Al", "N", "Al", "N", "Ga", "N", "Al", "N", "In", "N", "Al", "N", "Ga", "N", "In", "N", "In", "N", "Ga", "N", "In", "N", "Al", "N", "In", "N", "Al", "N", "Al", "N", "In", "N", "In", "N", "Al", "N", "In", "N", "Al", "N", "Al", "N", "Al", "N", "Al", "N", "Al", "N", "Al", "N", "Al", "N", "In", "N", "Al", "N", "In", "N", "Al", "N", "Al", "N", "In", "N", "In", "N", "Al", "N", "In", "N", "Al", "N", "Al", "N", "Al", "N", "Al", "N", "Al", "N", "Al", "N", "Al", "N"], "positions_A": [[1.319, 0.035, 1.96], [3.442, 6.42, 1.862], [3.974, 1.613, 0.925], [0.492, 1.762, 1.08], [1.28, 4.867, 4.728], [3.27, 4.848, 4.632], [3.875, 6.45, 3.718], [0.619, 0.05, 3.931], [1.315, 3.212, 1.945], [3.242, 3.242, 1.847], [3.984, 4.826, 0.958], [0.703, 4.713, 1.08], [1.347, 1.595, 4.714], [3.281, 1.598, 4.655], [3.797, 3.223, 3.699], [0.772, 3.186, 3.785], [6.492, 0.01, 1.817], [8.469, 0.111, 1.971], [9.028, 1.624, 0.96], [5.919, 1.594, 0.833], [6.529, 4.822, 4.611], [8.669, 4.867, 4.713], [9.168, 0.011, 3.759], [5.721, 6.441, 3.568], [6.462, 3.209, 1.791], [8.398, 3.109, 1.934], [9.029, 4.826, 0.872], [5.905, 4.851, 0.847], [6.465, 1.63, 4.608], [8.58, 1.594, 4.564], [9.215, 3.216, 3.721], [5.655, 3.24, 3.533], [1.319, 3.259, 7.477], [3.424, 3.177, 7.452], [3.899, 4.853, 6.537], [0.573, 4.994, 6.551], [1.298, 1.637, 10.275], [3.294, 1.624, 10.315], [3.853, 3.214, 9.297], [0.6, 3.249, 9.446], [1.33, 6.456, 7.471], [3.234, 0.036, 7.462], [3.886, 1.591, 6.524], [0.808, 1.488, 6.491], [1.25, 4.823, 10.237], [3.154, 4.827, 10.074], [3.788, 6.467, 9.3], [0.738, 6.437, 9.306], [6.455, 3.241, 7.495], [8.465, 3.369, 7.618], [9.105, 4.864, 6.599], [5.835, 4.851, 6.608], [6.481, 1.632, 10.316], [8.63, 1.645, 10.328], [9.157, 3.245, 9.412], [5.707, 3.24, 9.244], [6.444, 6.443, 7.521], [8.406, 6.317, 7.6], [9.113, 1.598, 6.602], [5.803, 1.601, 6.629], [6.556, 4.839, 10.276], [8.678, 4.811, 10.369], [9.197, 6.441, 9.401], [5.662, -0.001, 9.279], [1.273, 0.013, 13.038], [3.424, 0.114, 13.208], [3.865, 1.658, 12.22], [0.603, 1.755, 12.073], [1.335, 4.816, 15.874], [3.491, 4.833, 15.929], [4.018, 0.009, 15.008], [0.453, 6.433, 14.942], [1.247, 3.219, 13.037], [3.149, 3.11, 13.23], [3.845, 4.793, 12.113], [0.667, 4.707, 12.032], [1.277, 1.639, 15.846], [3.414, 1.623, 15.779], [3.999, 3.22, 14.965], [0.468, 3.25, 14.741], [6.545, 0.04, 13.168], [8.697, 6.458, 13.077], [9.158, 1.649, 12.172], [5.743, 1.797, 12.303], [6.5, 4.858, 15.958], [8.433, 4.834, 15.909], [9.048, 6.445, 14.983], [5.9, 0.014, 15.179], [6.547, 3.226, 13.201], [8.461, 3.212, 13.099], [9.179, 4.797, 12.194], [5.948, 4.704, 12.287], [6.56, 1.614, 15.939], [8.481, 1.617, 15.887], [9.024, 3.232, 14.948], [5.938, 3.231, 15.034], [1.256, 3.242, 18.747], [3.437, 3.374, 18.85], [3.95, 4.876, 17.82], [0.53, 4.975, 17.811], [1.276, 1.593, 21.568], [3.432, 1.596, 21.463], [4.007, 3.242, 20.657], [0.434, 3.241, 20.653], [1.221, 6.427, 18.734], [3.159, 6.299, 18.844], [3.935, 1.567, 17.831], [0.566, 1.47, 17.831], [1.362, 4.863, 21.542], [3.508, 4.848, 21.565], [3.982, 6.427, 20.589], [0.477, -0.011, 20.45], [6.545, 3.265, 18.74], [8.678, 3.213, 18.661], [9.087, 4.865, 17.753], [5.842, 4.994, 17.739], [6.516, 1.585, 21.498], [8.442, 1.591, 21.509], [9.028, 3.211, 20.548], [5.881, 3.209, 20.758], [6.559, 6.452, 18.698], [8.451, 6.45, 18.666], [9.088, 1.573, 17.747], [6.052, 1.496, 17.728], [6.461, 4.862, 21.477], [8.352, 4.847, 21.287], [9.017, 0.002, 20.499], [5.901, 0.01, 20.523]]}, "run_times": ["r²SCAN+rVV10 relaxation of the 32-atom cell in our DFT code, 2 runs (32 atoms): 23 to 27 s each on 16 vCPUs (Intel Xeon).", "HSE06 levels of the 32-atom cell in our DFT code, 2 runs (32 atoms): 30 to 41 s each on 16 vCPUs (Intel Xeon).", "r²SCAN+rVV10 relaxation of a random cell of 256 atoms in our DFT code, 24 runs (256 atoms): 121 to 375 s each on 32 vCPUs (AMD EPYC, Intel Xeon).", "HSE06 levels of a random cell of 256 atoms in our DFT code, 12 runs (256 atoms): 79 to 239 s each on 32 vCPUs (AMD EPYC, Intel Xeon).", "HSE06 levels of a random cell of 256 atoms in our DFT code, 12 runs (256 atoms): 13 to 21 s each on one H100."]}